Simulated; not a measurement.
{"formula": "Mn4Nb2O9", "space_group": "P-3c1", "property": "band gap and magnetic moments under pressure", "method": {"name": "r²SCAN+U (U = 1.7 eV on Mn), from cells of slightly less and more volume with the shape and atoms relaxed, at 0 K", "program": "dft", "known_error": "In our tests of r²SCAN on nine mostly stiff crystals without moments, the gap's dE/d ln V was on average 1.0 eV from the measured one and its dE/dP 7 meV per GPa, though a soft crystal's error per GPa can be many times that, and those tests say nothing of a magnet's slopes."}, "notes": ["The remaining notes are on the crystal's structure and ground state.", "In our tests on oxides of divalent Mn or Ni, the gap in r²SCAN with a U was mostly too narrow, by up to 1.8 eV.", "r²SCAN+U can choose the wrong magnetic order, or give one to a crystal that really has none."], "values": {"gap_slope_with_pressure_meV_per_GPa": -26.3, "gap_slope_with_log_volume_eV": 4.06, "least_direct_gap_slope_with_log_volume_eV": 4.06, "log_moment_slope_with_log_volume": 0.13, "hydrostatic_bulk_modulus_GPa": 154}, "measured": ["Measured: bulk modulus 145.9 GPa (powder, high-pressure synchrotron XRD)."], "structure": {"cell": {"a": 5.321, "c": 14.316}, "sites": [["Mn", "4d", "1/3", "2/3", 0.0182], ["Mn", "4d", "1/3", "2/3", 0.3022], ["Nb", "4c", 0, 0, 0.1423], ["O", "6f", 0.2782, 0, 0.25], ["O", "12g", 0.0271, 0.336, 0.9142]], "relaxed_in": "r²SCAN+U (U = 1.7 eV on Mn)", "starting_structure": "a measured one from the Crystallography Open Database"}, "ground_state": {"method": "r²SCAN+U", "program": "dft", "energy_above_hull_meV_per_atom": 0, "band_gap_eV": 2.57, "magnetic_order": "antiferromagnetic"}, "notes_on_the_results": {"notes": ["With 2% less and more volume (steps of 0.02 in ln V), and the shape and atoms relaxed, in the same magnetic order, the pressure changes by +3.22 and −2.95 GPa, which is a bulk modulus of 154 GPa. Each 1% of volume changes a by 0.29% and c by 0.42%.", "The r²SCAN+U gap changes by −84 meV when squeezed and by +79 meV when stretched, so dE/d ln V is 4.06 eV and dE/dP is −26.3 meV per GPa.", "The gap stays direct, so the least direct gap has nearly the same slope.", "The integral of the spin density's size, which is 1.28 μB per atom, changes by −0.28% when squeezed and by +0.26% when stretched, so d ln m/d ln V is 0.13."]}, "run_times": {"this_property": ["r²SCAN+U relaxation in a fixed cell, 5 runs (30 atoms, 144 k-points, spin-polarised): from 35 s (1 step) to 78 s (5 steps) on 16 vCPUs (AMD EPYC), summing to 5.1 min.", "r²SCAN+U single point with band energies, 3 runs (30 atoms, 144 k-points, bands at 14 k-points, spin-polarised): 35 to 39 s each on 16 vCPUs (AMD EPYC), summing to 1.9 min.", "Together these used 1.9 vCPU-hours."]}}